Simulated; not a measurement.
{"formula": "LaPd10Cu2", "space_group": "Fmmm", "property": "plasma frequency and Fermi velocity", "method": {"name": "r²SCAN", "program": "The DFT code and BoltzTraP2 26.3.1", "known_error": "In our tests on 28 metals, its plasma frequencies missed the measured ones by 13% in the median and were mostly too high, most of all in the magnets Fe and FeSn, at 1.7 and 2.6 times the measured."}, "notes": ["BoltzTraP2 interpolated the bands from 3541 irreducible k-points. The sums over the Fermi surface are at 300 K, without spin–orbit coupling. The plasma frequency is Drude's, unscreened. All electrons are taken to have one mean free path λ, which isn't calculated. Correlations that make electrons heavier are left out."], "structure": {"cell": {"a": 5.143, "b": 12.64, "c": 12.747}, "sites": [["La", "4a", 0, 0, 0], ["Pd", "8e", 0.25, 0.25, 0], ["Pd", "16m", 0, 0.1073, 0.3868], ["Pd", "16m", 0, 0.1702, 0.1791], ["Cu", "8d", 0.25, 0, 0.25]], "relaxed_in": "r²SCAN", "starting_structure": "a calculated one from the Alexandria database"}, "values": {"plasma_frequency_eV": 3.13, "rms_fermi_velocity_1e5_m_per_s": 2.61, "resistivity_times_mean_free_path_1e-16_ohm_m2": 15.6, "lowest_plasma_frequency_eV": 2.68, "highest_plasma_frequency_eV": 3.69, "resistivity_times_mean_free_path_along_best_axis_1e-16_ohm_m2": 13.3, "resistivity_times_mean_free_path_along_worst_axis_1e-16_ohm_m2": 19.1}, "ground_state": {"method": "r²SCAN", "program": "dft", "energy_above_hull_meV_per_atom": 18, "magnetic_order": "none"}, "notes_on_the_results": {"notes": ["The plasma frequency is 3.69 eV along a, 2.93 along c and 2.68 along b, with a root mean square of 3.13. On their own k-mesh, these sums have 0.88 states per eV and atom at the Fermi level.", "The resistivity times λ is 13.3 × 10⁻¹⁶ Ω m² along a, 15.5 along c and 19.1 along b, with a harmonic mean of 15.6."]}, "run_times": {"this_property": ["r²SCAN single point with band energies, 15 runs (13 atoms, 256 k-points): from 14 s (bands at 71 k-points) to 44 s (bands at 591 k-points) on 16 vCPUs (AMD EPYC), summing to 8.0 min.", "BoltzTraP2, band interpolation and Boltzmann transport, 4 runs (13 atoms): from 4 s (9 bands, 71 irreducible k-points) to 11 s (10 bands, 1,323 irreducible k-points) on 4 vCPUs (Intel Xeon), summing to 28 s.", "BoltzTraP2, band interpolation and Boltzmann transport (13 atoms, 10 bands, 3,541 irreducible k-points): 62 s on 32 vCPUs (AMD EPYC).", "Together these used 2.7 vCPU-hours."]}}